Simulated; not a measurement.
{"formula": "BaSe3", "space_group": "Pc", "property": "lattice thermal conductivity", "of": {"temperature_K": 300}, "method": {"name": "the phonons' Boltzmann equation with three-phonon, four-phonon and isotope scattering, and wave-like tunnelling between branches, on forces from r²SCAN+rVV10", "program": "The DFT code, phono3py 4.13 and FourPhonon 1.3, with our own scripts for the force constants", "known_error": "In our test of r²SCAN near 300 K on 7 crystals with such strongly damped phonons, it was typically a factor of 1.4 from the measured value, and mostly too low."}, "notes": ["The conductivity is a mean over directions, for the perfect lattice as it is at 0 K, whether or not that survives to this temperature.", "The force constants were fitted to the forces in 178 randomly displaced supercells, with Born charges found by perturbation theory with r²SCAN.", "The strongest bonds set the cubic forces' share, which says little of a loosely held atom.", "The carriers' medians are weighted by the heat that each mode carries, and that of the free path needn't be the product of the other two. These medians follow whichever modes still carry the heat, so more scattering can raise them.", "Branches are counted from the lowest at each wavevector.", "The phonons' mesh has 1,287 wavevectors, and a listed mode's share of the heat is that of all its equivalent wavevectors together. The modes nearest Γ also stand for the longer waves that the mesh misses, so their shares, and those of the lowest frequencies, depend on the mesh.", "Tunnelling between branches is in the conductivity, and is left out of the shares of the heat and of the medians.", "An element's sites are numbered in the order in which the structure lists them.", "Wavevectors q are in the reciprocal axes of the conventional cell."], "caution": "Some of these results are doubtful; see the notes after them.", "structure": {"cell": {"a": 5.429, "b": 7.577, "c": 7.882, "beta": 128.78}, "sites": [["Ba", "2a", 0, 0.2363, 0], ["Se", "2a", 0.0096, 0.2179, 0.5301], ["Se", "2a", 0.3996, 0.1053, 0.5078], ["Se", "2a", 0.6975, 0.4028, 0.2192]], "relaxed_in": "r²SCAN+rVV10", "starting_structure": "a calculated one from the Alexandria database"}, "values": {"conductivity_W_per_m_K": 0.5, "conductivity_by_axis_W_per_m_K": {"a": 0.51, "b": 0.47, "c": 0.46}, "principal_conductivities_W_per_m_K": [0.46, 0.47, 0.58], "isotopically_pure_conductivity_W_per_m_K": 0.51, "conductivity_in_100_nm_grains_W_per_m_K": 0.45, "conductivity_by_axis_within_one_100_nm_grain_W_per_m_K": {"a": 0.46, "b": 0.42, "c": 0.42}, "frequency_below_which_heat_is_carried_in_100_nm_grains_cm-1": {"50%": 26, "90%": 88}, "percent_of_heat_by_the_lowest_three_branches_in_100_nm_grains": 65, "lattice_thermal_diffusivity_mm2_per_s": 0.4, "isochoric_heat_capacity_MJ_per_m3_K": 1.27, "heat_carriers": {"median_free_path_nm": 4.6, "median_speed_km_per_s": 1.3, "median_lifetime_ps": 3.4, "percent_of_heat_capacity_that_carries_half_the_heat": 1.9}, "frequency_below_which_heat_is_carried_cm-1": {"50%": 23, "90%": 81}, "percent_of_heat_by_frequency_cm-1": {"0 to 20": 44, "20 to 40": 27, "40 to 60": 13, "60 to 80": 5, "80 to 100": 4, "100 to 120": 2, "over 120": 4}, "percent_of_heat_by_branch": {"1": 22, "2": 25, "3": 23, "4": 7, "5": 3, "6": 3, "7 to 24": 17}, "modes_that_carry_the_most_heat": [{"branch": 3, "at": "q = (0, 1/11, 0)", "equivalent_wavevectors": 2, "frequency_cm-1": 11, "speed_km_per_s": 2.7, "lifetime_ps": 50, "percent_of_heat": 3.5}, {"branch": 3, "at": "q = (1/13, 0, −1/9)", "equivalent_wavevectors": 2, "frequency_cm-1": 15, "speed_km_per_s": 2.8, "lifetime_ps": 22, "percent_of_heat": 2.2}, {"branch": 3, "at": "q = (1/13, 0, 0)", "equivalent_wavevectors": 2, "frequency_cm-1": 16, "speed_km_per_s": 2.6, "lifetime_ps": 19, "percent_of_heat": 1.9}, {"branch": 2, "at": "q = (0, 1/11, 0)", "equivalent_wavevectors": 2, "frequency_cm-1": 7, "speed_km_per_s": 1.6, "lifetime_ps": 65, "percent_of_heat": 1.7}, {"branch": 3, "at": "q = (1/13, 1/11, −1/9)", "equivalent_wavevectors": 4, "frequency_cm-1": 17, "speed_km_per_s": 2.6, "lifetime_ps": 11, "percent_of_heat": 1.6}, {"branch": 2, "at": "q = (0, 0, 1/9)", "equivalent_wavevectors": 2, "frequency_cm-1": 9, "speed_km_per_s": 1.6, "lifetime_ps": 38, "percent_of_heat": 1.4}, {"branch": 1, "at": "q = (1/13, 1/11, −1/9)", "equivalent_wavevectors": 4, "frequency_cm-1": 7, "speed_km_per_s": 1.7, "lifetime_ps": 22, "percent_of_heat": 1.4}, {"branch": 2, "at": "q = (1/13, 0, −1/9)", "equivalent_wavevectors": 2, "frequency_cm-1": 6, "speed_km_per_s": 1.2, "lifetime_ps": 62, "percent_of_heat": 1.2}], "heat_capacity_weighted_anharmonic_linewidth_percent_of_frequency": 5.9, "cubic_forces_at_classical_thermal_displacements_percent_of_harmonic": 24, "four_phonon_percent_of_heat_carrying_phonons_scattering": 15, "tunnelling_percent_of_conductivity": 25}, "measured": ["Measured on BaSe3 (P-421m): thermal conductivity 1.07 W/(m K) (polycrystal, 295 K, total thermal conductivity of a semiconductor)."], "ground_state": {"method": "r²SCAN+rVV10", "program": "dft", "energy_above_hull_meV_per_atom": 60, "magnetic_order": "none"}, "notes_on_the_results": {"notes": ["The direction of the lowest principal value lies 10° from c.", "The conductivity would be 15% higher without four-phonon scattering, and 2% lower in the relaxation-time approximation.", "Our own correction for the longest sound waves, which phono3py's mesh samples poorly, gives 8% of the conductivity.", "The grains' walls are taken to scatter every phonon. The conductivity in grains includes 0.13 W/(m K) of tunnelling, which was calculated again with the walls' scattering added to the modes' widths. The values by axis within one grain include tunnelling.", "Tunnelling isn't calculated again for the mean values without four-phonon scattering and with one isotope of each element, but is held at 0.13 W/(m K).", "By the fitted force constants, the lowest optical mode at Γ is 36 cm⁻¹, moving the atoms mostly along a, with 60% of its kinetic energy on Ba and 40% on Se (31% on Se3); and the lowest mode of the waves that double the cell, at q = (1/2, 1/2, 1/2), is 11 cm⁻¹, with 53% of its kinetic energy on Se (26% on Se3 and 14% on Se1) and 47% on Ba. Under 40 cm⁻¹ the fit can be off by tens of cm⁻¹, and can hide a weak instability. A mode can be low because its atoms are heavy, so these shares needn't show which atom is held most loosely.", "At 300 K its phonons are strongly damped. Heat then also shifts their frequencies, which is left out, and can change the value by a third or more.", "The fitted force constants give no imaginary phonon.", "Its harmonic spectrum, by frozen waves, leaves it unsettled whether any mode is imaginary.", "The remaining notes are on the crystal's structure and ground state.", "The crystal lies 60 meV per atom above another structure of this formula, a measured one (COD 7221478) in space group P-42_1m.", "At its size, the gap in r²SCAN+rVV10 is typically 20 to 40% too narrow, by our tests, and can be under half the real one."]}, "run_times": {"this_property": ["Drawing of randomly displaced supercells: 1 s on 4 vCPUs (AMD EPYC).", "r²SCAN+rVV10 single point, 162 runs: from 5 s (24 atoms, 12 k-points) to 54 s (40 atoms, 2×2×2 k-mesh) on 16 vCPUs, summing to 36 min.", "r²SCAN+rVV10 single point, 20 runs (24 atoms): from 25 s (2×2×2 k-mesh) to 39 s (9 k-points) on 4 vCPUs (Intel Xeon), summing to 10 min.", "r²SCAN DFPT permittivity and Born charges with their ground state (8 atoms, 90 k-points, 224-point k-mesh for the density and further k-points of its own for the field's response): 2.0 min on 16 vCPUs (Intel Xeon).", "phono3py and FourPhonon, phonon Boltzmann transport with three-phonon scattering and randomly sampled four-phonon processes, after a fit of force constants to given forces (8 atoms, 1,287 three-phonon q-points): 6.2 min on 16 vCPUs (AMD EPYC).", "Together these used 12 vCPU-hours."]}}